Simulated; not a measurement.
{"formula": "SrCu(OH)4·H2O", "space_group": "P2/c", "property": "surface energy and band edges", "of": {"face": "(1 0 -1)", "terminations": ["H, with half a plane of O at 0.80 Å and Cu at 1.55 Å beneath it as cut", "H, with half a plane of O at 0.69 Å, H at 0.82 Å, H at 0.94 Å, SrO at 1.13 Å, H at 1.31 Å and 2 O at 1.59 Å beneath it as cut"]}, "method": {"name": "r²SCAN on a slab, with HSE06 for the band edges that are marked so", "program": "dft", "known_error": "Magnets with a gap are untested, and on ten faces of other crystals ionisation energies were on average 0.8 eV too low in r²SCAN and 0.4 eV off in HSE06, and up to 1.7 and 1.1 too low."}, "notes": ["The slab was started in the crystal's magnetic order, and no other was tried at the face.", "The band edges are the crystal's own, and leave out the face's states in the gap, which either side may hold.", "The moments are sizes, for each element's outermost atoms, however deep those lie. Each is within a sphere whose radius is about 0.4 of its atom's shortest bond, so a change in that bond at the face changes the value by that alone.", "The cut isn't flat, but goes round some atoms.", "The cut breaks 8.0 Sr–O (2.55 to 2.87 Å) and 2.0 Cu–O (1.95 Å) bonds per nm², besides 10.0 H···O (2.09 to 2.28 Å) hydrogen bonds, for the two new faces together.", "The slab's two sides differ, so its energy and stress are their means, and any pair of numbers is in the order of the terminations.", "The slab's atoms weren't shaken in DFT, so any distortion that orders the orbitals at the face may have been missed. In our tests with a U on six faces whose ions have a choice of orbitals, shaking lowered two surface energies, by 12 and 23%.", "The slab is bare and stoichiometric. A learned potential (PET-OMat) chose its cut and starting positions, from which r²SCAN relaxed it, with its middle held. A reconstruction may have been missed.", "The remaining notes are on the crystal's structure and ground state.", "r²SCAN can choose the wrong magnetic order, or give one to a crystal that really has none."], "caution": "Some of these results are doubtful; see the notes after them.", "values": {"mean_surface_energy_J_per_m2": 0.42, "ionisation_energy_eV": [5.0, 4.28], "electron_affinity_eV": [3.07, 2.35], "ionisation_energy_hse06_eV": [6.16, 5.54], "electron_affinity_hse06_eV": [1.85, 1.24], "empty_surface_states_below_conduction_bottom_eV": 1.0, "mean_tensile_surface_stress_averaged_over_directions_N_per_m": 0.1, "outer_atoms_move_out_from_slab_middle_A": [{"H": -0.24}, {"H": -0.03}], "moment_within_spheres_of_topmost_atoms_μB": [{"Cu": 0.6}, {"Cu": 0.67}], "their_moment_within_spheres_in_the_crystal_μB": [{"Cu": 0.67}, {"Cu": 0.67}]}, "structure": {"cell": {"a": 5.37, "b": 6.215, "c": 7.922, "beta": 107.97}, "sites": [["Sr", "2e", 0, 0.4514, 0.25], ["Cu", "2a", 0, 0, 0], ["O", "2f", 0.5, 0.6148, 0.25], ["O", "4g", 0.154, 0.2791, 0.0031], ["O", "4g", 0.2818, 0.1539, 0.4445], ["H", "4g", 0.3418, 0.2678, 0.0313], ["H", "4g", 0.3703, 0.0477, 0.3952], ["H", "4g", 0.4329, 0.2905, 0.646]], "relaxed_in": "r²SCAN", "starting_structure": "a calculated one from the Materials Project", "slab": {"atoms": 208, "thickness_A": 20.0, "surface_cell": {"a": 6.21, "b": 16.17, "gamma": 90.0}}}, "ground_state": {"method": "r²SCAN", "program": "dft", "energy_above_hull_meV_per_atom": 8, "magnetic_order": "antiferromagnetic"}, "notes_on_the_results": {"notes": ["Relaxing moves H atoms by up to 1.7 Å, so the values are of a face that has rearranged, and may no longer end as it was cut.", "The remaining notes are on the crystal's structure and ground state.", "Without a U, the gap in r²SCAN of a compound with moments on an open d shell can be several times too narrow."]}, "run_times": {"this_property": ["The learned potential PET-OMat, first guess at the structure, which DFT may not use (52 atoms): 11 s on 4 vCPUs (AMD EPYC).", "The learned potential PET-OMat, screening and relaxations of candidate slabs, 8 runs: from 10 s (at most 96 atoms) to 22 min (at most 200 atoms, 9 faces) on 16 vCPUs, summing to 56 min.", "r²SCAN single point, 22 runs (spin-polarised): from 13 s (52 atoms, 28 k-points) to 10 min (208 atoms, 10 k-points, cell with vacuum) on 16 vCPUs (Intel Xeon), summing to 72 min.", "r²SCAN single point (260 atoms, 30 k-points, spin-polarised, cell with vacuum): 23 min on 32 vCPUs (Intel Xeon).", "r²SCAN relaxation in a fixed cell, 9 runs (spin-polarised, cell with vacuum): from 49 s (52 atoms, 9 k-points, 6 steps) to 15 min (208 atoms, 8 k-points, 6 steps) on 16 vCPUs, summing to 48 min.", "r²SCAN single point with band energies, 5 runs (spin-polarised): from 17 s (52 atoms, 18 k-points, bands at 1 k-point) to 20 min (208 atoms, 10 k-points, bands at 17 k-points, cell with vacuum) on 16 vCPUs (Intel Xeon), summing to 48 min.", "HSE06 single point with band energies (52 atoms, 18 k-points, bands at 2 k-points, spin-polarised): 92 s on 16 vCPUs (Intel Xeon).", "HSE06 single point, 4 runs (spin-polarised, cell with vacuum): from 60 s (52 atoms, 4 k-points) to 12 min (156 atoms, 3 k-points) on 16 vCPUs (Intel Xeon), summing to 25 min.", "Together these used 79 vCPU-hours.", "These runs were for 6 cuts of its faces together."]}}